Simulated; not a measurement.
{"formula": "SrFePdP", "space_group": "P4/nmm", "property": "magnetic ground state among collinear orders", "method": {"name": "r²SCAN", "program": "dft", "known_error": "On metals of V to Ni other than oxides and halides in our tests, it told rightly whether a magnet has a net moment or is an antiferromagnet in 82 of 96, made strong magnets' net moments 14% too large on average, and gave moments to 13 of 22 that have no magnetic order. Its competing phases and elements may have used any of our builds. Put on one zero, their energies agreed within 0.13 meV per atom in nine of ten, but about one magnetic run in fifty ended in another state."}, "notes": ["The moments are spins alone, and a site's is that within a sphere whose radius is about 0.4 of its atom's shortest bond.", "r²SCAN puts the magnetic metals Cr, Fe and Co too low in energy beside many of their compounds, so one that has been made can seem unstable, most of all where that element is among its competing phases.", "Plain r²SCAN's moments in the antiferromagnetic metals that we tested were about right where the measured ones are large, but 1 to 2 μB too high where those are about 2 μB or less. Plain r²SCAN also gives moments, small or large, to many metals that have no magnetic order.", "In square sheets of Fe in tetrahedra, r²SCAN gives moments that are too large, and often a gap. Real crystals with such sheets are mostly metals, with smaller moments or, as in FeSe and LiFeAs, no magnetic order."], "caution": "Some of these results are doubtful; see the notes after them.", "values": {"magnetic_order": "antiferromagnetic", "kind_of_order_is_decided_in_this_method": true, "net_moment_μB_per_formula_unit": 0.0, "site_moments_μB": {"Fe": [2.48, -2.48]}, "list_of_orders": [{"order": "spins opposed in half of the Fe–Fe pairs at 2.71 Å, all at 3.83 Å and none at 10.77 Å", "energy_meV_per_magnetic_atom": -313}, {"order": "the ground state's order (spins opposed in half of the Fe–Fe pairs at 2.71 Å, all at 3.83 Å and all at 10.77 Å)", "energy_meV_per_magnetic_atom": -312}, {"order": "spins opposed in half of the Fe–Fe pairs at 2.71 Å, half at 3.83 Å and all at 10.77 Å", "energy_meV_per_magnetic_atom": -180}, {"order": "spins opposed in all of the Fe–Fe pairs at 2.71 Å, none at 3.83 Å and none at 10.77 Å", "energy_meV_per_magnetic_atom": -160}, {"order": "parallel spins", "energy_meV_per_magnetic_atom": 0}]}, "structure": {"origin_choice": 2, "cell": {"a": 3.83, "c": 10.766}, "sites": [["Sr", "2c", 0.25, 0.25, 0.2719], ["Fe", "2a", 0.75, 0.25, 0], ["Pd", "2b", 0.75, 0.25, 0.5], ["P", "2c", 0.25, 0.25, 0.881]], "relaxed_in": "r²SCAN", "starting_structure": "a calculated one from the Alexandria database"}, "ground_state": {"method": "r²SCAN", "program": "dft", "energy_above_hull_meV_per_atom": 187}, "notes_on_the_results": {"notes": ["By their coarse meshes of k-points, the list's energies can be several meV off.", "Spins are opposed in half of the Fe–Fe pairs at 2.71 Å and in all at 3.83 Å. The spins form alternating (111) layers, 2.6 Å apart.", "This is the lowest state found from 24 collinear starts. The list's distances and energies, per Fe, are from rougher runs with fewer k-points, on one structure close to the final one. With the two compared states relaxed and with the full k-points, this state lies 199 meV per Fe below the state without moments. The order that is lowest in the list ends 2.2 meV per Fe above this one. The list leaves out further states, from +0.7 up.", "In its magnetic order, a distortion strains the crystal by up to 0.9%, which is averaged out in the structure that is given."]}}